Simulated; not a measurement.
{"formula": "TiNb2C3", "space_group": "C2/m", "property": "surface energy and work function", "of": {"face": "(1 0 -1)", "termination": "TiNb2C3, with TiNb2C3 at 2.22 Å beneath it as cut"}, "method": {"name": "r²SCAN on a slab", "program": "dft", "known_error": "In our r²SCAN tests, work functions were 0.2 eV too low on average and up to 0.7 (37 faces of 16 crystals), and five elements' mean surface energies within 21% of measurement; compounds' are untested."}, "notes": ["The surface stress is rough: in our test on one face of a metal, it went from 0.8 to 1.9 N/m with the mesh and the thickness.", "The cut breaks 20.3 Ti–Nb (3.13 to 3.14 Å), 17.0 Nb–Nb (3.12 to 3.14 Å), 13.6 Nb–C (2.21 to 2.24 Å), 6.8 Ti–C (2.19 Å) and 3.4 Ti–Ti (3.13 Å) bonds per nm², for the two new faces together.", "The slab is bare and stoichiometric. A learned potential (PET-OMat) chose its cut and starting positions, from which r²SCAN relaxed it. A reconstruction may have been missed, and no other thickness was tried."], "structure": {"cell": {"a": 5.43, "b": 9.408, "c": 5.429, "beta": 109.45}, "sites": [["Ti", "4g", 0, 0.3332, 0], ["Nb", "2a", 0, 0, 0], ["Nb", "2d", 0, 0.5, 0.5], ["Nb", "4h", 0, 0.1685, 0.5], ["C", "4i", 0.2552, 0, 0.7534], ["C", "8j", 0.2494, 0.3314, 0.7545]], "relaxed_in": "r²SCAN", "starting_structure": "a calculated one from the Alexandria database", "slab": {"atoms": 60, "thickness_A": 11.1, "surface_cell": {"a": 6.27, "b": 9.41, "gamma": 90.0}}}, "values": {"surface_energy_J_per_m2": 1.65, "work_function_eV": 3.63, "tensile_surface_stress_averaged_over_directions_N_per_m": 3.1, "outer_atoms_move_out_from_slab_middle_A": {"C": 0.02, "Nb": -0.13, "Ti": -0.12}}, "ground_state": {"method": "r²SCAN", "program": "dft", "energy_above_hull_meV_per_atom": 0, "magnetic_order": "none"}, "run_times": {"this_property": ["The learned potential PET-OMat, first guess at the structure, which DFT may not use (12 atoms): 12 s on 4 vCPUs (AMD EPYC).", "The learned potential PET-OMat, screening and relaxations of candidate slabs, 3 runs (at most 112 atoms): from 37 s (1 face) to 3.3 min (17 faces) on 16 vCPUs (AMD EPYC), summing to 4.8 min.", "r²SCAN relaxation in a fixed cell, 2 runs (60 atoms, cell with vacuum): 57 s (24 k-points, 7 steps) and 73 s (30 k-points, 6 steps) on 16 vCPUs (AMD EPYC).", "r²SCAN single point, 3 runs: from 19 s (12 atoms, 1,620 k-points) to 62 s (60 atoms, 56 k-points, cell with vacuum) on 16 vCPUs (AMD EPYC), summing to 1.9 min.", "r²SCAN single point (60 atoms, 54 k-points, cell with vacuum): 4 s on one H100 GPU.", "r²SCAN relaxation in a fixed cell (36 atoms, 49 k-points, cell with vacuum, 5 steps): 32 s on 16 vCPUs (AMD EPYC).", "r²SCAN single point, 2 runs: 26 s (12 atoms, 1,400 k-points) and 38 s (36 atoms, 100 k-points, cell with vacuum) on 16 vCPUs (AMD EPYC).", "Together these used 2.8 vCPU-hours and 4 s of an H100.", "These runs were for 3 cuts of its faces together."]}}